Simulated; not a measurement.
{"formula": "V2FeNi6", "space_group": "C2/m", "property": "magnetocrystalline anisotropy and orbital moments", "method": {"name": "r²SCAN with spin–orbit coupling, in the projected form, by second variation, summed by tetrahedra, without the spins' canting", "program": "dft", "known_error": "On 20 ferromagnetic metals in our tests, given their measured structures and orders, it had the measured easy direction for 16 and the anisotropy constant within a factor of two for 10, but another order can reverse its sign. r²SCAN has no unique form for spins that can tilt. On 60 random magnets with small cells, in the DFT code but with smearing, older PAW data and coarser k-meshes, the spin–orbit part in its multicollinear form, which we trust less, differed from the projected form's by a median of 21%, and had the other sign for 6."}, "notes": ["In the calculated order, spins are opposed in all of the Fe–V pairs at 2.47 Å and in none of the V–V pairs at 2.66 Å. The real crystal's pattern can be another.", "The anisotropy field is 2K/M, the magnetic hardness is √(K/μ₀M²), and the bound on the energy product is for a coercivity as large as that field.", "The anisotropy is for 0 K, and includes the dipolar energy. We haven't tested the orbital moments against measurements.", "An element's sites are numbered as they come in the structure.", "The remaining notes are on the crystal's structure and ground state.", "r²SCAN puts the magnetic metals Cr, Fe and Co too low in energy beside many of their compounds, so one that has been made can seem unstable, most of all where that element is among its competing phases.", "r²SCAN can give a metal moments that are too large, or that the real one lacks, and can choose the wrong order."], "caution": "The crystal's structure or ground state is in some doubt; see the notes after the results.", "structure": {"cell": {"a": 10.739, "b": 3.461, "c": 5.653, "beta": 108.75}, "sites": [["V", "4i", 0.4394, 0, 0.6716], ["Fe", "2a", 0, 0, 0], ["Ni", "4i", 0.108, 0, 0.6659], ["Ni", "4i", 0.224, 0, 0.3333], ["Ni", "4i", 0.3324, 0, 0.9967]], "relaxed_in": "r²SCAN", "starting_structure": "a calculated one from the Alexandria database"}, "values": {"anisotropy_constant_MJ_per_m3": 0.2, "anisotropy_energy_meV_per_magnetic_atom": 0.042, "easy_axis": "[−0.03 0 1]", "hard_axis": "b", "direction_is_clear_of_the_k_point_error": true, "anisotropy_field_T": 2.1, "magnetic_hardness_parameter": 2.05, "bound_on_the_energy_product_kJ_per_m3": 12, "spin_magnetisation_T": 0.25, "orbital_moments_μB": {"spins along [−0.03 0 1]": {"V": -0.006, "Fe": 0.044, "Ni1": 0.015, "Ni2": 0.02, "Ni3": 0.022}, "spins along [1 0 0.71]": {"V": -0.005, "Fe": 0.043, "Ni1": 0.011, "Ni2": 0.025, "Ni3": 0.023}}}, "ground_state": {"method": "r²SCAN", "program": "dft", "energy_above_hull_meV_per_atom": 94, "magnetic_order": "ferrimagnetic", "kind_of_order_is_decided_in_this_method": false}, "notes_on_the_results": {"notes": ["Spin–orbit coupling is added to the collinear state by second variation. In r²SCAN the spin moments within atomic spheres are V −0.78, Fe 2.49, Ni1 0.18, Ni2 0.34, Ni3 0.31 μB. The magnetic atoms are taken to be those of V and Fe.", "The easiest direction is [−0.03 0 1]. Spins along [1 0 0.71] cost 0.042 meV per magnetic atom more, and along b, the hardest, 0.046. The barrier between the first two is K = 0.201 MJ/m³, to within about 0.023 from the k-points and how they are summed.", "In meV per magnetic atom, the energy along [1 0 0.71] less that along [−0.03 0 1] is made of +0.055 from spin–orbit coupling in second variation with smearing, +0.000 from removing the smearing and −0.013 from the dipolar fields between the atoms (without a sample's shape). Half the change in each element's spin–orbit energy is V +0.009, Fe −0.001, Ni +0.047. That splits what two elements cause together equally between them, and would add up to the first part if second order were exact.", "Orbital moments are means over a site's atoms, projected on orthogonalised (Löwdin) atomic orbitals, in second variation, and positive where parallel to the atom's spin.", "The dipolar part is summed over the spin density of the run without spin–orbit coupling. It leaves out each atom's field on itself, taking an atom to be all the points that lie nearest to it.", "In its projected form, r²SCAN sees the spin density only along the direction that is being tested, so a tilt of the spins away from that direction has no exchange field. Symmetry lets the spins cant when they lie along some of these directions. The projected form leaves out the energy of that canting, which can exceed the whole anisotropy, and reverse its sign.", "The finest k-mesh has 3,456 points. The directions' energies are summed on it by tetrahedra, which have no smearing but converge more slowly with the k-mesh. The density, the spin and orbital moments and the elements' shares have a Gaussian smearing of 0.1 eV. The PAW data and the cutoff, of 561 eV, are the defaults of the DFT code.", "The remaining notes are on the crystal's structure and ground state.", "The magnetic order is undecided, since the lowest states are too close to rank with confidence."]}, "run_times": {"this_property": ["r²SCAN single point (9 atoms, 432 k-points, spin-polarised): 21 s on 8 vCPUs (Intel Xeon).", "NumPy and SciPy, dipolar sum over the spin density: 3 s on 8 vCPUs (Intel Xeon).", "r²SCAN single point with force-theorem magnetic anisotropy, continued from the converged state (9 atoms, 432 k-points, 3,456-point k-mesh for the non-self-consistent bands, spin-polarised): 3.6 min on 8 vCPUs (Intel Xeon).", "Together these used 32 vCPU-minutes."]}}